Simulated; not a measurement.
{"formula": "Nb2Ni2In", "space_group": "P4_2/mnm", "property": "optical response and colour of a metal", "method": {"name": "r²SCAN", "program": "dft", "known_error": "In our tests on 21 metals, its reflectance near 633 nm missed the measured one by 4 percentage points in the median, but by 19 to 28 in copper, TiN and AuAl₂, and in an earlier test by 38 in VN."}, "notes": ["The spectrum is that of independent particles, without local fields or spin–orbit coupling. The free electrons' damping isn't calculated, but taken as 0.1 eV. The transitions between bands are smeared by 0.1 eV, and their lifetimes, which would smooth peaks and dips, are left out.", "A reflectance is a flat surface's at normal incidence, and the colour is that of its mirror reflection in daylight. They and ε are means over polarisations. The film is free-standing and has that mean ε, and the sunlight is AM1.5G. The sphere is far smaller than the wavelength, and a value for a range is a mean over photon energy.", "The lowest plasmon is taken as the first energy at which ε₁ rises through zero with an ε₂ under 2, or under 5 if that zero is sharp. The strongest peak of energy loss can lie far higher. Over 8 eV ε₁ often grazes zero, so the plasmon can be many eV wide, and another zero could have counted. Its energy hasn't been tested against measurement."], "structure": {"cell": {"a": 6.896, "c": 6.426}, "sites": [["Nb", "4f", 0.1445, 0.1445, 0], ["Nb", "4g", 0.3058, 0.6942, 0], ["Ni", "8j", 0.3738, 0.3738, 0.1976], ["In", "4d", 0, 0.5, 0.25]], "relaxed_in": "r²SCAN", "starting_structure": "a guess, made by putting other elements into another crystal's structure, and relaxing or resizing it with learned potentials"}, "values": {"unscreened_plasma_energy_of_free_electrons_eV": 2.03, "least_unscreened_plasma_energy_over_polarisations_eV": 1.56, "polarisation_of_plasmon_and_onset": "across c", "lowest_plasmon_eV": 15.04, "interband_onset_eV": null, "reflectance_percent": {"450 nm": 55, "550 nm": 57, "633 nm": 59, "650 nm": 59}, "permittivity_at_633_nm": {"ε1": 1.9, "ε2": 30}, "interband_ε2": {"0.5 eV": 78, "0.75 eV": 54, "1 eV": 52, "1.25 eV": 41, "1.5 eV": 32, "2 eV": 29, "3 eV": 19, "5 eV": 11}, "colour_CIELAB": {"L*": 80, "a*": 1, "b*": 2, "C*": 2}, "sunlight_absorbed_by_an_opaque_piece_percent": 40, "daylight_through_a_10_nm_film_percent": 17, "width_of_hyperbolic_range_eV": 0.0, "absorption_of_a_small_sphere_in_water_um2_per_um3": {"400 to 700 nm": 11, "700 to 1350 nm": 3.7}, "mean_interband_ε2_from_800_to_2500_nm": 50}, "ground_state": {"method": "r²SCAN", "program": "dft", "energy_above_hull_meV_per_atom": 0, "magnetic_order": "none"}, "notes_on_the_results": {"notes": ["The free electrons' plasma energy is 2.03 eV (2.2 across c and 1.6 along c). The plasmon is given for light polarised across c, where the crystal conducts best. That polarisation's ε₁ first rises through zero at 0.32 eV, but with an ε₂ of 103 that is too damped to count as a plasmon. The lowest zero that is sharp, or has little loss, is the plasmon at 15.04 eV.", "For light polarised across c, the ε₂ of the transitions between bands is already over 1 at 0.3 eV, the lowest energy that is looked at, so no onset is given. A clear window, in which it stays under 1 just above the plasmon, is looked for only where the plasmon lies under 5 eV.", "At 633 nm, by axis, ε is −0.42 + 29i across c and 6.6 + 30i along c. Depending on the polarisation, it reflects 60% across c and 57% along c, a contrast of 3 points.", "The absorption of a small sphere of it in water has no strong, clear peak between 0.5 and 5 eV, but rises to 51 μm² per μm³ by 5 eV. The sphere's plasmon needs ε₁ near −3.5 and a small ε₂.", "From 1.95 eV to 2.72 eV, ε₁ is negative for one polarisation and positive for another, and that is the widest of several such stretches. But to count as hyperbolic it has to be larger in size than ε₂ in both, and no such range is 0.05 eV wide. Within that stretch it comes nearest at 2.08 eV, where ε is −2.0 + 26i across c and 4.0 + 29i along c."]}, "run_times": {"this_property": ["r²SCAN single point with independent-particle optics (20 atoms, 200 k-points, 100-point k-mesh for the optics, 325 bands, k·p interpolation between the k-points): 7.5 min on 4 vCPUs (Intel Xeon)."]}}